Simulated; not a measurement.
{"formula": "CoHf3S6", "space_group": "R-3", "property": "relaxed structure and formation energy", "method": {"name": "r²SCAN", "program": "dft", "known_error": "On magnetic metals in our tests, it missed measured formation enthalpies by 0.08 eV per atom and volumes by 2% on average. Its competing phases and elements may have used any of our builds. Put on one zero, their energies agreed within 0.13 meV per atom in nine of ten, but about one magnetic run in fifty ended in another state."}, "notes": ["A learned potential took the relaxation's first steps, and DFT finished it. No distortion of lower symmetry was looked for, except any that an order of spins or orbitals brings, so the crystal may be unstable against one.", "The values with spin–orbit coupling rest on a further run, with no atom moved and the spins started along c. All the others leave it out.", "The hull is built from a list of measured and predicted phases of these elements, in the same method. Most of those were relaxed by a learned potential and then loosely by DFT, which in a few left the potential's cell as it was.", "In our tests the cohesive energies of 22 transition metals missed by 0.4 eV per atom on average, and a compound carries its elements' errors in proportion.", "The states at the Fermi level are averaged over about 0.1 eV.", "A label such as Hf1 counts that element's sites, in the structure's order.", "Our list of phases has no other structure of this formula, so none was compared.", "The relaxed crystal is itself among the listed phases, one from the Materials Project.", "Without a U, r²SCAN can turn an insulating sulfide or selenide with moments into a metal, as r²SCAN did GaV₄S₈ in our tests, though most such metals had no gap in HSE06 either.", "r²SCAN can give a metal moments that are too large, or that the real one lacks, and can choose the wrong order.", "r²SCAN puts the magnetic metals Cr, Fe and Co too low in energy beside many of their compounds, so this crystal's energy above the hull may be too high."], "caution": "Some of these results are doubtful; see the notes after them.", "values": {"formation_energy_eV_per_atom": -1.567, "energy_above_hull_meV_per_atom": 57, "cohesive_energy_eV_per_atom": 5.72, "band_gap_eV": 0.0, "states_at_fermi_level_per_eV_per_atom": 0.31, "unenhanced_sommerfeld_coefficient_mJ_per_K2_per_mol_of_atoms": 0.73, "density_g_per_cm3": 6.73, "volume_Å3_per_atom": 19.4, "magnetic_order": "ferromagnetic", "kind_of_order_is_decided_in_this_method": false, "net_moment_μB_per_formula_unit": 1.81, "formation_energy_with_spin_orbit_eV_per_atom": -1.564, "band_gap_with_spin_orbit_eV": 0.0, "states_at_fermi_level_with_spin_orbit_per_eV_per_atom": 0.31, "dimensions_of_bonding": 3, "is_polar": false, "nearest_neighbours_Å": {"Co–S": 2.48, "Hf–S": 2.55}, "neighbours": {"Co": "6 S at 2.48 Å and 2 Hf at 2.97 Å [CoS₆ octahedron]", "Hf1": "6 S at 2.55 Å [HfS₆ octahedron]", "Hf2": "6 S (3 at 2.55 and 3 at 2.56 Å) and 1 Co at 2.97 Å [HfS₆ octahedron]", "S": "1 Co at 2.48 Å and 3 Hf (2 at 2.55 and 1 at 2.56 Å)"}, "shortest_distances_of_other_pairs_Å": {"Hf–Hf": 3.58}, "lowest_mixture_of_other_formulas": [{"formula": "HfS2", "space_group": "P-3m1", "share_of_atoms": 0.9, "formation_energy_eV_per_atom": -1.804, "structure_is_from": "the Materials Project"}, {"formula": "Co", "share_of_atoms": 0.1}], "energy_above_that_mixture_meV_per_atom": 57}, "structure": {"cell": {"a": 6.207, "c": 17.445}, "sites": [["Co", "3a", 0, 0, 0], ["Hf", "3b", 0, 0, 0.5], ["Hf", "6c", 0, 0, 0.1701], ["S", "18f", 0.0035, 0.3295, 0.081]], "relaxed_in": "r²SCAN", "before_relaxation": {"source": "a calculated one from the Materials Project", "space_group": "R-3", "cell": {"a": 6.176, "c": 17.276}, "sites": [["Co", "3a", 0, 0, 0], ["Hf", "3b", 0, 0, 0.5], ["Hf", "6c", 0, 0, 0.1712], ["S", "18f", 0.0036, 0.3279, 0.0789]]}}, "notes_on_the_results": {"notes": ["Through its 6 S, Co shares faces with 2 Hf, and corners with 12 Hf. Through its 6 S, Hf1 shares edges with 6 Hf, and corners with 6 Co. Through its 6 S, Hf2 shares a face with 1 Co, edges with 6 Hf, and corners with 3 Co.", "The formation energy is relative to ferromagnetic fcc Co (lower in r²SCAN than its usual form), hcp Hf and orthorhombic S₈.", "The magnetic order is undecided, since the lowest states are too close to rank with confidence."]}, "run_times": {"relaxation_and_ground_state": ["The learned potential PET-OMat, first guess at the structure, which DFT may not use (10 atoms): 9 s on 4 vCPUs (Intel Xeon).", "r²SCAN single point, 7 runs (10 atoms): from 10 s to 18 s (both of those: 4×4×4 k-mesh, spin-polarised, light settings) on 4 vCPUs (AMD EPYC), summing to 1.8 min.", "r²SCAN single point, 10 runs (spin-polarised): from 10 s (10 atoms, 256 k-points, light settings) to 3.0 min (40 atoms, 128 k-points) on 16 vCPUs (AMD EPYC), summing to 7.4 min.", "r²SCAN relaxation, 2 runs (10 atoms, 6×6×6 k-mesh, spin-polarised): 20 s (6 steps) and 50 s (7 steps) on 16 vCPUs (AMD EPYC).", "r²SCAN single point with band energies (10 atoms, 8×8×8 k-mesh, bands at 246 k-points, spin-polarised): 29 s on 16 vCPUs (AMD EPYC).", "r²SCAN single point with density of states (10 atoms, 100 k-points, 800-point k-mesh for the density of states, spin-polarised): 12 s on 16 vCPUs (AMD EPYC).", "r²SCAN+SOC single point with density of states (10 atoms, 100 k-points, 800-point k-mesh for the density of states): 43 s on 16 vCPUs (Intel Xeon).", "Together these used 2.8 vCPU-hours."]}}